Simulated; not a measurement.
{"formula": "Sr2Ir3AgGa4", "space_group": "P-4m2", "property": "Mössbauer parameters", "of": {"nucleus": "193Ir"}, "method": {"name": "r²SCAN", "program": "dft", "known_error": "These runs use's own PAW data, which differ from the ground state's."}, "notes": ["Spin–orbit coupling is left out, which can move the gradients at and beside Ir. In our tests it moved some heavy elements' by next to nothing, and Bi's in Bi₂Se₃ by over half."], "values": {"sites": {"Ir1": {"isomer_shift_mm_per_s": 0.34, "quadrupole_splitting_mm_per_s": 0.76, "Vzz_1e21_V_per_m2": 4.95, "asymmetry": 0, "Vzz_axis": "along c"}, "Ir2": {"isomer_shift_mm_per_s": 1.02, "quadrupole_splitting_mm_per_s": -1.55, "Vzz_1e21_V_per_m2": -10.0, "asymmetry": 0.0, "Vzz_axis": "along c (towards a neighbouring Ga)"}}, "mean_isomer_shift_mm_per_s": 0.79}, "structure": {"cell": {"a": 4.36, "c": 10.276}, "sites": [["Sr", "2g", 0, 0.5, 0.2523], ["Ir", "1a", 0, 0, 0], ["Ir", "2g", 0, 0.5, 0.626], ["Ag", "1b", 0.5, 0.5, 0], ["Ga", "1c", 0.5, 0.5, 0.5], ["Ga", "1d", 0, 0, 0.5], ["Ga", "2g", 0, 0.5, 0.869]], "relaxed_in": "r²SCAN", "starting_structure": "a calculated one from the Alexandria database"}, "ground_state": {"method": "r²SCAN", "program": "dft", "energy_above_hull_meV_per_atom": 58, "magnetic_order": "none"}, "notes_on_the_results": {"notes": ["The parameters are for atoms at rest. Velocities are for the γ ray of 73 keV. The splitting has the sign of eQVzz, for the ground level's tabulated quadrupole moment Q of +751 mb (Stone, IAEA, INDC(NDS)-0833, 2021). A site's number counts its element's sites in the structure's order.", "By Löwdin's projections in the DFT code, Ir1's d orbitals hold 8.18 electrons, and dxy + dx²−y² − (dxz + dyz)/2 − dz² is −0.17, with z along the axis of Vzz; Ir2's d orbitals hold 8.21 electrons, and dxy + dx²−y² − (dxz + dyz)/2 − dz² is +0.04, with z along the axis of Vzz. These counts move charge from anions to cations, so they compare only between sites with like neighbours, and to about 0.03 electron. A positive imbalance makes Vzz more positive, but uneven p orbitals, which aren't counted, often outweigh it.", "The isomer shift is against Ir metal, from the density at the nucleus by a straight line that is fitted to the measured shifts of 7 sites. So few sites make the known error itself unsure, and five of them are complex ions, which we calculated in salts of our own choice."]}, "run_times": {"this_property": ["r²SCAN single point with electric field gradients (10 atoms, 2,028 k-points): 87 s on 4 vCPUs (Intel Xeon).", "r²SCAN single point with electric field gradients on a coarser k-mesh as a check (10 atoms, 968 k-points): 61 s on 4 vCPUs (Intel Xeon).", "r²SCAN single point (10 atoms, 432 k-points): 44 s on 4 vCPUs (AMD EPYC).", "Together these used 13 vCPU-minutes."]}}